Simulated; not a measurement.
{"formula": "SrCaMn2O6", "space_group": "I-42m", "property": "magnetocrystalline anisotropy and orbital moments", "method": {"name": "r²SCAN with spin–orbit coupling, in the projected form, by second variation, without the spins' canting", "program": "dft", "known_error": "On insulators with first-row d³ or high-spin d⁵ ions in our tests, it missed the measured anisotropy by up to 0.35 meV per magnetic atom. On eight of those in the DFT code, second variation missed by up to 0.13 meV, which was half of that crystal's measured value, and gave the wrong sign for one with a tiny anisotropy. r²SCAN has no unique form for spins that can tilt. On 60 random magnets with small cells, in the DFT code but with older PAW data and coarser k-meshes, the spin–orbit part in its multicollinear form, which we trust less, differed from the projected form's by a median of 21%, and had the other sign for 6."}, "notes": ["Spin–orbit coupling is added to the collinear state by second variation. In r²SCAN the spin moments within atomic spheres are Mn ±2.40 μB. This calculation leaves out the U, so its moments and gap differ from the ground state's. Without spin–orbit coupling, and on a rough k-mesh, the gap is about 1.2 eV.", "The anisotropy is for 0 K, and includes the dipolar energy. We haven't tested the orbital moments against measurements.", "The remaining notes are on the crystal's structure and ground state.", "In our tests on oxides, the gap in r²SCAN with a U missed measured ones by 0.5 eV on average, and was about as often too wide as too narrow.", "r²SCAN+U can choose the wrong magnetic order, or give one to a crystal that really has none."], "caution": "Some of these results are doubtful; see the notes after them.", "structure": {"cell": {"a": 5.289, "c": 7.616}, "sites": [["Sr", "2a", 0, 0, 0], ["Ca", "2b", 0, 0, 0.5], ["Mn", "4d", 0, 0.5, 0.25], ["O", "4c", 0, 0.5, 0], ["O", "8i", 0.2106, 0.2106, 0.2585]], "relaxed_in": "r²SCAN+U (U = 1.7 eV on Mn)", "starting_structure": "a calculated one from the Materials Project"}, "values": {"anisotropy_constant_MJ_per_m3": 0.009, "anisotropy_energy_meV_per_magnetic_atom": 0.003, "easy_axis": "c", "direction_is_clear_of_the_known_error": false, "orbital_moments_μB": {"spins along c": {"Mn": -0.015}, "spins along a": {"Mn": -0.016}}}, "ground_state": {"method": "r²SCAN+U", "program": "dft", "energy_above_hull_meV_per_atom": 44, "magnetic_order": "antiferromagnetic"}, "notes_on_the_results": {"notes": ["In the calculated order, spins are opposed in all of the Mn–Mn pairs at 3.74 Å and in all at 3.81 Å. The real crystal's pattern can be another.", "The easy axis comes out as c. Spins at right angles to it, along a, cost 0.0030 meV per magnetic atom more, so K = 0.0090 MJ/m³, to within about 0.0023 from the k-points and their smearing. K is less than semilocal functionals usually miss by in an insulator, so which direction is easier isn't settled.", "In meV per magnetic atom, the energy along a less that along c is made of +0.0018 from spin–orbit coupling in second variation and +0.0012 from the dipolar fields between the atoms (without a sample's shape). Half the change in each element's spin–orbit energy is Sr +0.0000, Ca −0.0001, Mn +0.0015, O +0.0001. That splits what two elements cause together equally between them, and would add up to the first part if second order were exact.", "Orbital moments are means over a site's atoms, projected on orthogonalised (Löwdin) atomic orbitals, in second variation, and positive where parallel to the atom's spin.", "The dipolar part is summed over the spin density of the run without spin–orbit coupling. It leaves out each atom's field on itself, taking an atom to be all the points that lie nearest to it. With touching spheres as the atoms, it would be +0.0016 meV per magnetic atom, in place of +0.0012.", "In its projected form, r²SCAN sees the spin density only along the direction that is being tested, so a tilt of the spins away from that direction has no exchange field. Symmetry lets the spins cant when they lie along some of these directions. The projected form leaves out the energy of that canting, which can exceed the whole anisotropy, and reverse its sign. Second variation in the multicollinear form, which includes canting but can also give an ion a false anisotropy, above all one of spin ½, would make the whole energy along a less that along c −0.0065 meV per magnetic atom, in place of +0.0030, and a the easiest direction.", "The finest k-mesh has 1,000 points, with a smearing of 0.05 eV. The directions are compared by their free energies at that smearing. The PAW data and the cutoff, of 594 eV, are the defaults of the DFT code.", "The remaining notes are on the crystal's structure and ground state.", "In rougher runs, whose k-points may differ, another magnetic order has nearly the lowest one's energy, and a gap in r²SCAN+U that is about 0.3 eV narrower."]}, "run_times": {"this_property": ["r²SCAN single point (10 atoms, 5×5×5 k-mesh, spin-polarised): 17 s on 4 vCPUs (Intel Xeon).", "NumPy and SciPy, dipolar sum over the spin density: 7 s on 4 vCPUs (Intel Xeon).", "r²SCAN single point with force-theorem magnetic anisotropy, continued from the converged state, 2 runs (10 atoms, 5×5×5 k-mesh, 10×10×10 k-mesh for the non-self-consistent bands, spin-polarised): 2.7 to 3.3 min each on 4 vCPUs (Intel Xeon).", "Together these used 26 vCPU-minutes."]}}